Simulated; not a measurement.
{"formula": "Al", "space_group": "Fm-3m", "property": "the elastic constants, and the bulk, shear and Young's moduli", "method": {"name": "small strains, starting from the crystal as relaxed in LAK", "program": "VASP 6.6.1", "run_in": "LAK", "as_run": ["VASP strained the relaxed crystal, in LAK."], "in_general": "The cell is strained slightly along each independent direction, its atoms are relaxed, and the elastic constants are read from the stresses, in the ground state's own method and magnetic order. The moduli are Hill's means for a dense polycrystal at 0 K. They say how a perfect crystal gives at first, and nothing of when it yields or breaks. Our DFT code, VASP or ABINIT gives the forces and stresses, and our own scripts fit the constants to them. Outside our DFT code they also relax the atoms, and they correct VASP's stress for its cutoff."}, "notes": ["VASP strained the relaxed crystal, in LAK."], "structure": {"cell": {"a": 3.982}, "sites": [["Al", "4a", 0, 0, 0]], "relaxed_in": "LAK", "starting_structure": "a measured one from the Crystallography Open Database"}, "values": {"bulk_modulus_in_GPa": 97, "shear_modulus_in_GPa": 47, "Young's_modulus_in_GPa": 122}, "notes_on_the_results": {"notes": ["Elastic constants in GPa (atoms relaxed under strains of about 2%): C₁₁ = 153, C₁₂ = 69.2, C₄₄ = 51.1.", "A polycrystal, by Hill's mean: bulk modulus 97.2 GPa, shear modulus 47.3 GPa, Young's modulus 122 GPa, Poisson's ratio 0.29."]}, "run_times": {"this_calculation": ["The learned potential PET-OMat, finite-difference Hessian to precondition DFT's relaxation, 2 runs (1 atom): 1 s each on 4 vCPUs (AMD EPYC).", "VASP, LAK relaxation in a fixed cell for the elastic constants, 2 runs (1 atom, 29×29×29 k-mesh, 1 step): 52 to 71 s each on 16 vCPUs (AMD EPYC).", "Together these used 33 vCPU-minutes."]}}